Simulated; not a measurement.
{"material": "amorphous SiO₂/largely crystalline HfO₂ with an oxide layer of 75% Na and 25% Ga", "family": "dipole layers between amorphous silica and largely crystalline hafnia", "design": {"dopant": "Ga", "codopant": "Na", "share": 75}, "added_cations_1e14_per_cm2": {"Ga": 1.81, "Na": 5.44}, "method": "Learned potentials made this structure. NEP89 quenched the two films, and PET-MAD relaxed them, and then, with every mass set to 25 u, melted the middle of the stack at 5000 K, held it at 3200 K for 4.5 ps, cooled it to 1400 K in 9 ps and then to 100 K, and relaxed it. r²SCAN at 500 eV (PAW, Γ point, dipole correction) then relaxed it for up to 12 steps, towards 0.12 eV/Å. Atoms tagged 0 stayed where the potentials put them, and those tagged 2 moved as one body. The undoped stacks' and crystalline oxides' values were calculated beforehand in the DFT code, with the same PAW files. A threshold shift is the vacuum step of a blank, which is the same stack with a layer of HfO₂, less this stack's.", "check_against_measurements": "This method missed its check: for six elements, differences between mean shifts were 0.32 V off, where 0.25 was allowed and predicting no change gives 0.44. That supports a large change's direction, and not its size. The other quantities are unchecked. No measured shift was compared for Ga. No measured shift was compared for Na.", "limits": "There is no silicon channel, gate metal or fixed charge, and the layer was put at the interface by hand. The potentials have no explicit long-range electrostatics. PET-MAD's energies favour large dipoles more than r²SCAN's do, so it probably exaggerates differences between layers. The slab's free faces can set its gap. The melt's height is fixed by an assumed volume for each oxide, which the added thickness mostly repeats.", "note": "This is one small glass. Its step scatters from glass to glass by 0.6 to 1.2 V, depending on the layer, so only the mean of many is a prediction. A state's shares are as the DFT code divides it among the atoms, and another division would give other shares.", "zero_of_the_shifts": "The blank only adds HfO₂ to HfO₂, which should shift nothing, yet its vacuum step lies 0.26 ± 0.05 V from that of the stack with no layer, for an unknown cause. So the zero of these shifts is unsure by about that much, and those from the blank were mostly more negative than the measured ones.", "threshold_shift_of_all_cells_V": {"mean": -1.174, "standard_error": 0.081, "cells": 125, "mean_from_the_stack_with_no_layer": -0.91}, "r2SCAN": {"vacuum_step_hafnia_less_silica_eV": -0.162, "slab_gap_eV": 3.805, "highest_filled_state_shares": {"Si": 0.0, "O": 0.94, "Hf": 0.05, "Ga": 0.0, "Na": 0.0}, "lowest_empty_state_shares": {"Si": 0.08, "O": 0.61, "Hf": 0.11, "Ga": 0.05, "Na": 0.15}, "threshold_shift_V": -1.679, "largest_force_left_eV_per_angstrom": 0.042, "dopants": {"Ga": {"effective_coordination_number": 3.9, "oxygen_bond_angstrom": 1.843, "share_of_its_oxygens_on_Si": 0.5, "share_of_its_oxygens_on_Hf": 0.75}, "Na": {"effective_coordination_number": 3.99, "oxygen_bond_angstrom": 2.375, "share_of_its_oxygens_on_Si": 0.43, "share_of_its_oxygens_on_Hf": 0.67}}, "Si_O_Si_bridges": 44, "oxygens_on_one_Si": 10, "O_O_bonds": 0}, "structure_from_the_learned_potentials": {"cell_angstrom": [10.5, 10.5, 28.0], "elements": "Si O O O O Si Si O O O Si O Si O O Si Si O Si Si O O O O O O O Si O O Si O O O O O O O Si O Si Si O O Si O Si O O O O Si O O O O Si O O O Si O O Si O O Si O O Si Si Si O O O O Hf O O Hf Hf O O O O O Hf O O O O O Hf O O O Hf O O O O O O Hf O O Hf Hf Hf O O O O O Hf O O Hf Hf Hf O O Hf O O Hf O O O O Hf Hf O O Hf O Hf O Hf Hf O Hf Hf O Ga Na Na Na O Na O Na O O Na Ga O O", "tags": "11111010010010001101010101001101001111001001101010010010000111100101101111211121121112111212112221221111212212122111111222222121212211222212222211111111111111", "positions_angstrom": [[6.056, 1.134, 11.811], [8.06, 4.674, 12.776], [2.119, 8.401, 10.654], [6.865, 7.742, 12.003], [7.246, 1.512, 12.861], [1.683, 9.349, 5.793], [9.187, 6.874, 9.48], [3.358, 4.165, 8.389], [4.925, 0.256, 5.55], [8.731, 8.204, 10.314], [9.61, 0.079, 5.977], [5.833, 0.377, 8.017], [3.311, 1.866, 11.274], [0.012, 7.313, 8.669], [5.95, 8.423, 5.221], [5.747, 9.278, 8.287], [8.079, 2.146, 9.916], [2.398, 3.107, 11.71], [7.364, 8.308, 6.065], [7.09, 4.361, 17.648], [2.105, 6.207, 7.636], [0.01, 3.995, 11.927], [8.967, 1.576, 5.799], [8.289, 9.801, 12.361], [4.511, 8.769, 7.342], [5.594, 8.814, 9.814], [7.072, 8.589, 7.648], [4.584, 9.181, 5.748], [9.119, 1.359, 10.932], [2.74, 0.387, 11.645], [1.116, 0.447, 8.098], [4.726, 2.033, 12.087], [8.209, 4.13, 6.489], [3.106, 8.949, 5.07], [9.451, 7.577, 13.011], [2.242, 5.664, 12.123], [6.632, 1.479, 10.333], [5.538, 10.09, 12.044], [8.014, 2.541, 6.721], [8.266, 6.064, 8.39], [8.431, 8.263, 11.927], [0.682, 6.831, 7.265], [0.907, 7.991, 6.186], [0.42, 9.88, 12.101], [5.592, 8.574, 11.405], [1.533, 2.036, 8.083], [8.762, 0.834, 12.455], [8.243, 2.182, 8.293], [1.411, 4.809, 9.813], [2.145, 10.183, 7.105], [6.48, 2.259, 6.314], [1.577, 9.886, 10.999], [10.131, 0.107, 7.535], [10.202, 5.732, 6.609], [7.041, 3.784, 16.027], [7.892, 6.78, 5.896], [8.597, 5.654, 6.84], [3.987, 2.076, 7.123], [8.492, 9.428, 5.658], [9.398, 5.896, 10.734], [1.474, 4.417, 11.381], [3.468, 6.35, 10.075], [8.194, 3.674, 10.41], [5.31, 1.259, 6.754], [0.48, 10.253, 5.099], [3.597, 1.903, 9.698], [3.064, 2.584, 8.321], [1.118, 0.022, 9.623], [4.352, 7.708, 11.974], [2.675, 5.5, 8.956], [2.782, 7.21, 11.587], [9.027, 4.538, 11.516], [9.679, 1.167, 13.715], [5.542, 5.183, 17.455], [1.99, 9.281, 21.116], [8.686, 5.036, 17.443], [7.29, 9.434, 17.767], [0.201, 8.027, 19.3], [8.988, 9.281, 21.115], [10.206, 1.084, 15.652], [3.995, 9.266, 17.335], [3.74, 8.955, 22.929], [7.332, 7.908, 19.161], [2.029, 8.514, 17.484], [0.368, 0.164, 19.188], [1.985, 1.309, 20.915], [1.914, 6.805, 18.753], [0.264, 5.386, 19.259], [5.768, 8.164, 17.242], [5.489, 4.03, 21.115], [0.906, 3.012, 18.313], [8.99, 4.033, 21.118], [5.591, 6.786, 18.856], [2.326, 5.247, 17.112], [3.738, 1.262, 22.869], [0.238, 6.514, 22.88], [3.74, 10.394, 21.398], [0.061, 8.915, 15.149], [7.239, 6.513, 22.874], [1.99, 4.033, 21.113], [1.284, 0.557, 16.842], [6.845, 2.892, 18.372], [3.721, 0.205, 19.077], [5.491, 1.463, 18.803], [0.242, 3.703, 22.928], [7.126, 0.18, 19.292], [5.488, 7.809, 22.505], [0.238, 10.396, 21.399], [7.045, 5.013, 14.464], [7.238, 3.703, 22.93], [5.269, 5.406, 13.998], [0.238, 8.957, 22.928], [8.986, 1.309, 20.918], [7.651, 6.739, 15.158], [0.267, 4.551, 17.059], [7.208, 5.334, 19.23], [3.702, 5.392, 19.35], [0.246, 9.27, 17.687], [9.105, 6.699, 18.826], [8.988, 7.809, 22.506], [8.99, 6.56, 20.921], [3.74, 6.513, 22.877], [5.488, 2.558, 22.504], [5.486, 1.308, 20.918], [0.238, 1.263, 22.871], [1.913, 1.444, 18.7], [7.237, 8.954, 22.929], [10.072, 2.913, 16.057], [5.486, 6.556, 20.921], [8.806, 0.286, 16.798], [8.989, 2.558, 22.504], [1.988, 7.81, 22.509], [0.073, 5.46, 15.104], [3.836, 7.78, 18.843], [0.239, 5.148, 21.406], [5.49, 9.28, 21.113], [3.74, 5.147, 21.404], [7.24, 1.262, 22.876], [9.581, 7.088, 15.47], [7.239, 5.145, 21.403], [1.988, 6.56, 20.924], [1.989, 2.558, 22.501], [7.24, 10.396, 21.402], [3.739, 3.704, 22.929], [0.525, 8.587, 13.379], [5.44, 7.55, 14.967], [9.058, 1.991, 18.828], [3.538, 9.705, 13.493], [3.918, 9.099, 15.472], [2.389, 5.958, 14.593], [5.682, 0.265, 17.175], [4.968, 5.211, 11.806], [8.902, 8.252, 17.245], [0.166, 6.7, 17.23], [6.896, 1.607, 15.637], [3.796, 4.382, 17.836], [2.161, 7.851, 13.101], [3.818, 2.595, 18.158]]}, "structure_after_r2SCAN": {"cell_angstrom": [10.5, 10.5, 28.0], "elements": "Si O O O O Si Si O O O Si O Si O O Si Si O Si Si O O O O O O O Si O O Si O O O O O O O Si O Si Si O O Si O Si O O O O Si O O O O Si O O O Si O O Si O O Si O O Si Si Si O O O O Hf O O Hf Hf O O O O O Hf O O O O O Hf O O O Hf O O O O O O Hf O O Hf Hf Hf O O O O O Hf O O Hf Hf Hf O O Hf O O Hf O O O O Hf Hf O O Hf O Hf O Hf Hf O Hf Hf O Ga Na Na Na O Na O Na O O Na Ga O O", "tags": "11111010010010001101010101001101001111001001101010010010000111100101101111211121121112111212112221221111212212122111111222222121212211222212222211111111111111", "positions_angstrom": [[6.046, 1.151, 11.79], [7.997, 4.671, 12.692], [2.173, 8.42, 10.606], [6.884, 7.753, 11.981], [7.245, 1.513, 12.831], [1.683, 9.349, 5.793], [9.18, 6.89, 9.474], [3.358, 4.165, 8.389], [4.925, 0.256, 5.55], [8.726, 8.233, 10.281], [9.61, 0.079, 5.977], [5.833, 0.377, 8.017], [3.299, 1.886, 11.268], [0.012, 7.313, 8.669], [5.95, 8.423, 5.221], [5.747, 9.278, 8.287], [8.069, 2.162, 9.9], [2.392, 3.134, 11.69], [7.364, 8.308, 6.065], [7.112, 4.411, 17.481], [2.105, 6.207, 7.636], [-0.004, 4.009, 11.906], [8.967, 1.576, 5.799], [8.288, 9.814, 12.346], [4.511, 8.769, 7.342], [5.6, 8.793, 9.799], [7.072, 8.589, 7.648], [4.584, 9.181, 5.748], [9.104, 1.345, 10.876], [2.712, 0.414, 11.626], [1.116, 0.447, 8.098], [4.71, 2.034, 12.088], [8.209, 4.13, 6.489], [3.106, 8.949, 5.07], [9.471, 7.592, 12.968], [2.22, 5.697, 12.087], [6.604, 1.538, 10.317], [5.539, 10.102, 11.996], [8.014, 2.541, 6.721], [8.266, 6.064, 8.39], [8.447, 8.282, 11.901], [0.682, 6.831, 7.265], [0.907, 7.991, 6.186], [0.408, 9.849, 12.043], [5.61, 8.575, 11.392], [1.533, 2.036, 8.083], [8.76, 0.847, 12.404], [8.243, 2.182, 8.293], [1.4, 4.82, 9.796], [2.145, 10.183, 7.105], [6.48, 2.259, 6.314], [1.584, 9.88, 10.974], [10.131, 0.107, 7.535], [10.202, 5.732, 6.609], [7.051, 3.799, 15.873], [7.892, 6.78, 5.896], [8.597, 5.654, 6.84], [3.987, 2.076, 7.123], [8.492, 9.428, 5.658], [9.39, 5.926, 10.735], [1.458, 4.441, 11.371], [3.484, 6.346, 10.061], [8.23, 3.692, 10.35], [5.31, 1.259, 6.754], [0.48, 10.253, 5.099], [3.604, 1.908, 9.694], [3.064, 2.584, 8.321], [1.112, 0.022, 9.61], [4.375, 7.706, 11.946], [2.675, 5.5, 8.956], [2.801, 7.227, 11.567], [9.018, 4.551, 11.484], [9.726, 1.223, 13.596], [5.567, 5.227, 17.258], [2.012, 9.33, 20.91], [8.698, 5.117, 17.235], [7.3, 9.461, 17.586], [0.211, 8.073, 19.102], [9.01, 9.33, 20.909], [10.242, 1.151, 15.532], [4.018, 9.318, 17.175], [3.762, 9.004, 22.723], [7.333, 7.964, 18.989], [2.059, 8.551, 17.304], [0.399, 0.203, 18.976], [2.008, 1.357, 20.709], [1.941, 6.863, 18.568], [0.281, 5.427, 19.046], [5.775, 8.198, 17.053], [5.511, 4.078, 20.909], [0.99, 3.068, 18.119], [9.012, 4.082, 20.912], [5.597, 6.832, 18.658], [2.354, 5.302, 16.911], [3.761, 1.311, 22.663], [0.26, 6.563, 22.673], [3.763, 10.443, 21.192], [0.062, 8.937, 15.076], [7.261, 6.562, 22.668], [2.012, 4.082, 20.907], [1.345, 0.606, 16.644], [6.88, 2.944, 18.209], [3.749, 0.258, 18.873], [5.524, 1.511, 18.606], [0.264, 3.752, 22.722], [7.145, 0.23, 19.089], [5.511, 7.857, 22.299], [0.26, 10.445, 21.193], [6.954, 5.04, 14.348], [7.26, 3.752, 22.724], [5.166, 5.414, 13.896], [0.26, 9.005, 22.722], [9.009, 1.358, 20.712], [7.604, 6.758, 14.982], [0.294, 4.605, 16.914], [7.227, 5.382, 19.021], [3.73, 5.44, 19.135], [0.265, 9.285, 17.472], [9.113, 6.757, 18.64], [9.01, 7.858, 22.299], [9.012, 6.609, 20.715], [3.762, 6.562, 22.671], [5.51, 2.606, 22.298], [5.509, 1.357, 20.712], [0.261, 1.312, 22.665], [1.947, 1.477, 18.517], [7.259, 9.003, 22.723], [10.043, 2.962, 15.954], [5.509, 6.605, 20.715], [8.855, 0.304, 16.643], [9.011, 2.606, 22.298], [2.01, 7.859, 22.302], [0.086, 5.495, 14.94], [3.857, 7.846, 18.683], [0.262, 5.197, 21.2], [5.512, 9.328, 20.906], [3.762, 5.195, 21.197], [7.262, 1.311, 22.669], [9.548, 7.086, 15.316], [7.262, 5.194, 21.197], [2.01, 6.609, 20.718], [2.011, 2.607, 22.294], [7.262, 10.445, 21.195], [3.761, 3.753, 22.722], [0.562, 8.596, 13.346], [5.419, 7.589, 14.8], [9.065, 1.977, 18.616], [3.555, 9.779, 13.394], [3.926, 9.148, 15.317], [2.45, 5.986, 14.561], [5.714, 0.31, 16.978], [4.962, 5.224, 11.701], [8.887, 8.26, 17.055], [0.196, 6.758, 17.048], [6.934, 1.627, 15.489], [3.82, 4.42, 17.628], [2.194, 7.883, 13.052], [3.86, 2.637, 17.936]]}, "run_times": ["melt and quench of 2 cells with the learned potential PET-MAD, 64 runs (158 atoms): 2,685 to 6,241 s each on 4 vCPUs (AMD EPYC, Intel Xeon).", "r²SCAN relaxation, 125 runs (158 atoms): 138 to 780 s each on 16 vCPUs (AMD EPYC, Intel Xeon).", "HSE06 single point, 4 runs (158 atoms): 514 to 1,085 s each on 16 vCPUs (AMD EPYC, Intel Xeon)."]}